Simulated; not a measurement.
{"formula": "CaYPdZn", "space_group": "Amm2", "property": "optical response and colour of a metal", "method": {"name": "r²SCAN", "program": "dft", "known_error": "In our tests on 21 metals, its reflectance near 633 nm missed the measured one by 4 percentage points in the median, but by 19 to 28 in copper, TiN and AuAl₂, and in an earlier test by 38 in VN."}, "notes": ["The spectrum is that of independent particles, without local fields or spin–orbit coupling. The free electrons' damping isn't calculated, but taken as 0.1 eV. The transitions between bands are smeared by 0.1 eV, and their lifetimes, which would smooth peaks and dips, are left out.", "A reflectance is a flat surface's at normal incidence, and the colour is that of its mirror reflection in daylight. They and ε are means over polarisations. The film is free-standing and has that mean ε, and the sunlight is AM1.5G. The sphere is far smaller than the wavelength, and a value for a range is a mean over photon energy.", "The lowest plasmon is taken as the first energy at which ε₁ rises through zero with an ε₂ under 2, or under 5 if that zero is sharp. The strongest peak of energy loss can lie far higher. Over 8 eV ε₁ often grazes zero, so the plasmon can be many eV wide, and another zero could have counted. Its energy hasn't been tested against measurement."], "structure": {"cell": {"a": 4.268, "b": 3.933, "c": 11.28}, "sites": [["Ca", "2a", 0, 0, 0], ["Y", "2b", 0.5, 0, 0.2855], ["Pd", "2a", 0, 0, 0.7203], ["Zn", "2b", 0.5, 0, 0.5774]], "relaxed_in": "r²SCAN", "starting_structure": "a calculated one from the Alexandria database"}, "values": {"unscreened_plasma_energy_of_free_electrons_eV": 3.77, "least_unscreened_plasma_energy_over_polarisations_eV": 3.6, "polarisation_of_plasmon_and_onset": "none, as they are those of the mean ε", "lowest_plasmon_eV": 11.48, "interband_onset_eV": null, "reflectance_percent": {"450 nm": 57, "550 nm": 60, "633 nm": 68, "650 nm": 69}, "permittivity_at_633_nm": {"ε1": -10, "ε2": 11}, "interband_ε2": {"0.5 eV": 67, "0.75 eV": 73, "1 eV": 52, "1.25 eV": 29, "1.5 eV": 20, "2 eV": 10, "3 eV": 5.1, "5 eV": 4.5}, "plasmonic_quality_−ε1/ε2_at_633_nm": 0.93, "colour_CIELAB": {"L*": 83, "a*": 3, "b*": 5, "C*": 6}, "sunlight_absorbed_by_an_opaque_piece_percent": 33, "daylight_through_a_10_nm_film_percent": 39, "width_of_hyperbolic_range_eV": 0.0, "absorption_of_a_small_sphere_in_water_um2_per_um3": {"400 to 700 nm": 33, "700 to 1350 nm": 4.5}, "mean_interband_ε2_from_800_to_2500_nm": 48}, "ground_state": {"method": "r²SCAN", "program": "dft", "energy_above_hull_meV_per_atom": 48, "magnetic_order": "none"}, "notes_on_the_results": {"notes": ["The free electrons' plasma energy is 3.77 eV (3.9 along a, 3.6 along b and 3.8 along c). The mean ε₁ first rises through zero at 0.50 eV, but with an ε₂ of 78 that is too damped to count as a plasmon. The lowest zero that is sharp, or has little loss, is the plasmon at 11.48 eV.", "Up to 8 eV, the mean ε₂ of the transitions between bands has local peaks of 75 at 0.7 eV, 6.3 at 3.8 eV and 3.5 at 6.8 eV. It is already over 1 at 0.3 eV, the lowest energy that is looked at, so no onset is given. A clear window, in which it stays under 1 just above the plasmon, is looked for only where the plasmon lies under 5 eV.", "At 633 nm, by axis, ε is −13 + 12i along a, −6.2 + 13i along b and −11 + 7.7i along c. Depending on the polarisation, it reflects 72% along a, 58% along b and 74% along c, a contrast of 16 points.", "The absorption of a small sphere of it in water has no strong, clear peak between 0.5 and 5 eV, but rises to 96 μm² per μm³ by 5 eV. The sphere's plasmon needs ε₁ near −3.5 and a small ε₂.", "From 5.66 eV to 6.50 eV, ε₁ is negative for one polarisation and positive for another, and that is the widest of several such stretches. But to count as hyperbolic it has to be larger in size than ε₂ in both, and no such range is 0.05 eV wide. Within that stretch it comes nearest at 5.92 eV, where ε is −1.0 + 2.7i along a, −0.25 + 2.8i along b and 0.64 + 3.2i along c."]}, "run_times": {"this_property": ["r²SCAN single point with independent-particle optics (4 atoms, 648 k-points, 324-point k-mesh for the optics, 70 bands, k·p interpolation between the k-points): 47 s on 4 vCPUs (AMD EPYC)."]}}